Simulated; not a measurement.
{"formula": "Al2SbP", "space_group": "P-4m2", "property": "Pockels effect", "method": {"name": "r²SCAN perturbation theory for χ⁽²⁾, the Raman tensors and the Born charges, and r²SCAN+rVV10 finite displacements for the vibrations at Γ, in a clamped cell at 0 K and at low optical frequency", "program": "The DFT code, with our own scripts for combining those by Veithen, Gonze and Ghosez's formula", "known_error": "In our tests on three crystals whose gaps in r²SCAN are under 1.5 eV, CdSe's r was 0.9 times the measured one, GaAs's 1.4 times, and CuCl's had the wrong sign."}, "notes": ["r is in Voigt's notation, with x, y and z along a, b and c. Symmetry gives the entries that aren't listed, and all change sign in the inverted crystal.", "Each largest value is over all polarisations of the light and directions of the field. The field's sense, which isn't given, is the one that makes r positive, and its parts' signs follow that.", "A field E changes the refractive index n by −n³rE/2.", "The values leave out spin–orbit coupling.", "The remaining notes are on the crystal's structure and ground state.", "Without spin–orbit coupling, a narrow gap in r²SCAN+rVV10 of a compound of Sb, Te, Hg or Tl can be too wide as well as too narrow.", "With spin–orbit coupling a gap in r²SCAN+rVV10 is usually too narrow, so it needn't be nearer the real one than the gap without."], "values": {"largest_r_pm_per_V": 1.08, "largest_n3r_pm_per_V": 28.6, "largest_n3r_over_the_permittivity_along_the_field_pm_per_V": 2.65, "of_the_largest_r": {"light_polarised": "at θ = 62° from z and φ = 0° from x", "field": "at θ = 42° from z and φ = 0° from x", "electrons_part_pm_per_V": 1.72, "ions_part_pm_per_V": -0.64, "clamped_permittivity_along_the_field": 10.8, "vibrations_that_give_most": [{"frequency_cm-1": 389, "part_pm_per_V": -0.29, "kinetic_energy": "51% on Al and 48% on P"}, {"frequency_cm-1": 383, "part_pm_per_V": -0.24, "kinetic_energy": "55% on Al and 42% on P"}]}, "r_pm_per_V": {"r13": -1.04, "r51": -0.87}, "electrons_parts_pm_per_V": {"r13": -1.54, "r51": -1.5}, "ions_parts_pm_per_V": {"r13": 0.51, "r51": 0.63}, "refractive_indices_for_light_polarised": {"across c": 2.969, "along c": 3.016}}, "structure": {"cell": {"a": 4.101, "c": 5.823}, "sites": [["Al", "2g", 0, 0.5, 0.2778], ["Sb", "1a", 0, 0, 0], ["P", "1c", 0.5, 0.5, 0.5]], "relaxed_in": "r²SCAN+rVV10", "starting_structure": "a calculated one from the Alexandria database"}, "ground_state": {"method": "r²SCAN+rVV10", "program": "dft", "energy_above_hull_meV_per_atom": 75, "magnetic_order": "none"}, "notes_on_the_results": {"notes": ["The electrons' response keeps r²SCAN's own gap, which is about 0.9 eV on its k-mesh, though a mesh can miss the band edges. The cell is clamped, as above its acoustic resonances, so the part that a piezoelectric strain adds is left out.", "The product n³r is largest for about the same light and field as r.", "The ratio of n³r to the clamped permittivity along the field is largest for about the same light and field as r."]}, "run_times": {"this_property": ["r²SCAN DFPT Raman tensors and χ⁽²⁾ with their ground state (4 atoms, 144 k-points, 1,521-point k-mesh for the density and further k-points of its own for the field's response): 1.9 min on 16 vCPUs (AMD EPYC).", "r²SCAN+rVV10 finite-difference Γ-point phonons with their ground state (4 atoms, 216 k-points): 17 s on 16 vCPUs (AMD EPYC).", "r²SCAN DFPT permittivity and Born charges with their ground state (4 atoms, 216 k-points, 1,000-point k-mesh for the density and further k-points of its own for the field's response): 81 s on 4 vCPUs (AMD EPYC).", "Together these used 41 vCPU-minutes."]}}